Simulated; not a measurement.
{"formula": "Cu2In2Se3S", "space_group": "C2", "property": "effective masses", "method": {"name": "r²SCAN without spin–orbit coupling or phonons, as the bare bands' conductivity masses, averaged over each edge's carriers at 300 K", "program": "The DFT code and BoltzTraP2 26.3.1"}, "notes": ["A carrier's mass is the harmonic mean over directions.", "The distance to the next band is the least at one k-point, among the states within 0.1 eV of the edge.", "A density-of-states mass gives the effective density of states at 300 K, and can lie under the conductivity mass where a band isn't parabolic.", "Spin–orbit coupling on its heavy atoms can change the masses markedly.", "The remaining notes are on the crystal's structure and ground state.", "r²SCAN puts Cu's and Ag's filled d levels too high, so such a compound's gap is typically 0.6 to 1.1 eV too narrow, and can close."], "caution": "Some of these results are doubtful; see the notes after them.", "values": {"electron_mass_mₑ": 0.056, "electron_masses_by_direction_mₑ": {"along c": 0.054, "along b": 0.056, "normal to the bc plane": 0.057}, "electron_density_of_states_mass_mₑ": 0.045, "effective_density_of_conduction_states_at_300_K_per_cm3": 2.4e+17, "conduction_bottom_at": "Γ", "distance_to_the_next_conduction_band_eV": 1.87, "hole_mass_mₑ": 0.88, "hole_masses_by_direction_mₑ": {"at 19° from the normal to the ab plane": 0.71, "along b": 0.92, "at 19° from a": 1.1}, "hole_density_of_states_mass_mₑ": 1.5, "effective_density_of_valence_states_at_300_K_per_cm3": 4.7e+19, "valence_top_at": "Γ", "distance_to_the_next_valence_band_eV": 0.0}, "structure": {"cell": {"a": 12.877, "b": 5.727, "c": 5.735, "beta": 116.41}, "sites": [["Cu", "4c", 0.1179, 0, 0.8516], ["In", "4c", 0.1237, 0.4809, 0.3778], ["Se", "2a", 0, 0.7673, 0], ["Se", "4c", 0.2502, 0.2363, 0.2174], ["S", "2b", 0, 0.215, 0.5]], "relaxed_in": "r²SCAN", "starting_structure": "a calculated one, made by putting other elements into a structure from the Materials Project or the Crystallography Open Database and relaxing it with the learned potential PET-OMat"}, "ground_state": {"method": "r²SCAN", "program": "dft", "energy_above_hull_meV_per_atom": 2, "magnetic_order": "none"}, "notes_on_the_results": {"notes": ["The gap of these bands, 0.15 eV, is well under HSE06's with spin–orbit coupling, 0.82, so a light band's mass is probably too light."], "on_the_method": {"known_error": "These bands' gap is far from HSE06's, which our tests don't cover, and a light band's mass can then be off by a factor of two or more."}}, "run_times": {"this_property": ["r²SCAN single point with band energies, 2 runs (8 atoms, 128 k-points): 33 s (bands at 14 k-points) and 47 s (bands at 72 k-points) on 4 vCPUs (Intel Xeon).", "r²SCAN single point with band energies, 4 runs (8 atoms, 128 k-points): from 31 s (bands at 264 k-points) to 48 s (bands at 320 k-points) on 16 vCPUs, summing to 2.7 min.", "BoltzTraP2, band interpolation and Boltzmann transport (8 atoms, 4 bands, 616 irreducible k-points): 40 s on 4 vCPUs (AMD EPYC).", "Together these used 51 vCPU-minutes."]}}